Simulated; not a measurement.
{"formula": "PrCo4B", "space_group": "P6/mmm", "property": "magnetic ground state among collinear orders", "method": {"name": "r²SCAN", "program": "our DFT code", "known_error": "On metals of V to Ni other than oxides and halides in our tests, it told rightly whether a magnet has a net moment or is an antiferromagnet in 82 of 96, made strong magnets' net moments 14% too large on average, and gave moments to 13 of 22 that have no magnetic order. Its competing phases and elements may have used one too. Put on one zero, their energies agreed within 0.13 meV per atom in nine of ten, but about one magnetic run in fifty ended in another state."}, "notes": ["The moments are spins alone, and a site's is that within a sphere whose radius is about 0.4 of its atom's shortest bond.", "A label such as Pr1 counts that element's sites, in the structure's order.", "Moments that are too large can reverse the polarisation's sign, as they do in iron.", "Pr is calculated as trivalent, with its 4f electrons held in the core, so their moment and levels are left out. Its PAW file is pslibrary's, regenerated with an added f projector that was set by agreement with VASP.", "r²SCAN puts the magnetic metals Cr, Fe and Co too low in energy beside many of their compounds, so one that has been made can seem unstable, most of all where that element is among its competing phases.", "In our tests r²SCAN made most magnetic metals' net moments too large, a few by over half. A weak moment can be several times too large, and even a large one may not be real."], "caution": "Some of these results are doubtful; see the notes after them.", "values": {"magnetic_order_without_4f_moments": "ferromagnetic", "kind_of_order_is_decided_in_this_method": false, "net_moment_without_4f_moments_μB_per_formula_unit": 4.41, "magnetisation_without_4f_moments_T": 0.66, "site_moments_without_4f_moments_μB": {"Pr1": -0.19, "Pr2": -0.19, "Co1": 1.93, "Co2": [1.31, 1.04], "B": -0.08}, "spin_polarisation_at_fermi_level_percent_without_4f_moments": -31, "list_of_orders": [{"order": "parallel spins with another filling of the orbitals", "energy_meV_per_magnetic_atom": -7.2}, {"order": "parallel spins", "energy_meV_per_magnetic_atom": 0}, {"order": "spins opposed in none of the Co1–Co2 pairs at 2.44 Å, all of the Co2–Co2 pairs at 2.88 Å and none of the Co1–Co1 pairs at 2.96 Å", "energy_meV_per_magnetic_atom": 1.2}, {"order": "spins opposed in all of the Co1–Co2 pairs at 2.44 Å, all of the Co2–Co2 pairs at 2.88 Å and none of the Co1–Co1 pairs at 2.96 Å", "energy_meV_per_magnetic_atom": 195}]}, "structure": {"cell": {"a": 5.135, "c": 6.781}, "sites": [["Pr", "1a", 0, 0, 0], ["Pr", "1b", 0, 0, 0.5], ["Co", "2c", "1/3", "2/3", 0], ["Co", "6i", 0.5, 0, 0.2875], ["B", "2d", "1/3", "2/3", 0.5]], "relaxed_in": "r²SCAN", "starting_structure": "a measured one from the Crystallography Open Database"}, "ground_state": {"method": "r²SCAN", "program": "our DFT code", "energy_above_hull_meV_per_atom": 94}, "notes_on_the_results": {"notes": ["By their coarse meshes of k-points, the list's energies can be several meV off.", "The polarisation is averaged over about 0.1 eV, and is negative since it favours the minority spin.", "The magnetic order is undecided, since no other order was obtained on this structure. The values are for the one that reached it.", "This is the lowest state found from 26 collinear starts. The list's distances and energies, per Co, are from rougher runs with fewer k-points, on the structure to which parallel spins first relaxed. The lowest of them is this state. The list leaves out further states, from +30 up.", "Parallel spins gain 11.5 meV per Co by a distortion that changes the crystal's symmetry, to which an opposed start led. No other order was obtained there, so none is compared with it.", "A distortion to a lower symmetry strains the crystal by up to 1.4% and shifts atoms by up to 0.03 Å, which is averaged out in the structure that is given."]}}